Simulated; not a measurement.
{"formula": "Sc2AuSe", "space_group": "R-3m", "property": "Mössbauer parameters", "of": {"nucleus": "197Au"}, "method": {"name": "r²SCAN", "program": "dft", "known_error": "Those of linear gold(I) were 11 to 38% too small, and those of square-planar gold(III) up to 1.9 mm/s off, most of all where the measured one is near zero."}, "notes": ["Spin–orbit coupling is left out, which can move the gradients at and beside Au. In our tests it moved some heavy elements' by next to nothing, and Bi's in Bi₂Se₃ by over half.", "The line was fitted to shifts from −1.47 to +2.45 mm/s, so one outside that range may be further off."], "values": {"sites": {"Au": {"isomer_shift_mm_per_s": null, "quadrupole_splitting_mm_per_s": -4.22, "Vzz_1e21_V_per_m2": -39.8, "asymmetry": 0, "Vzz_axis": "along c"}}}, "structure": {"cell": {"a": 3.727, "c": 20.974}, "sites": [["Sc", "6c", 0, 0, 0.2486], ["Au", "3a", 0, 0, 0], ["Se", "3b", 0, 0, 0.5]], "relaxed_in": "r²SCAN", "starting_structure": "a calculated one from the Alexandria database"}, "ground_state": {"method": "r²SCAN", "program": "dft", "energy_above_hull_meV_per_atom": 82, "magnetic_order": "none"}, "notes_on_the_results": {"notes": ["The parameters are for atoms at rest. Velocities are for the γ ray of 77.3 keV. The splitting has the sign of eQVzz, for the ground level's tabulated quadrupole moment Q of +547 mb (Stone, IAEA, INDC(NDS)-0833, 2021).", "At Au the isomer shift comes out as +7.94 mm/s.", "By Löwdin's projections in the DFT code, Au's d orbitals hold 9.58 electrons, and dxy + dx²−y² − (dxz + dyz)/2 − dz² is +0.03, with z along the axis of Vzz. These counts move charge from anions to cations, so they compare only between sites with like neighbours, and to about 0.03 electron. A positive imbalance makes Vzz more positive, but uneven p orbitals, which aren't counted, often outweigh it.", "The isomer shift is against a source in Pt, from the density at the nucleus by a straight line that is fitted to the measured shifts of 12 sites. It misses those by nearly a fifth of their range, so the shift isn't given as a value."]}, "run_times": {"this_property": ["r²SCAN single point with electric field gradients (4 atoms, 13,500 k-points): 1.8 min on 4 vCPUs (Intel Xeon).", "r²SCAN single point with electric field gradients on a coarser k-mesh as a check (4 atoms, 5,324 k-points): 61 s on 4 vCPUs (Intel Xeon).", "r²SCAN single point (4 atoms, 2,916 k-points): 34 s on 4 vCPUs (Intel Xeon).", "Together these used 14 vCPU-minutes."]}}